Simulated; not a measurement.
{"formula": "Nb2AuZn", "space_group": "P2_1/m", "property": "orbital make-up of the electronic states", "method": {"name": "r²SCAN, with Löwdin's projections of the states", "program": "our DFT code", "known_error": "In our tests on 61 crystals, our DFT code and VASP agreed within 0.05 eV on a centre and 1 point on a share nine times in ten, but another choice of orbitals often changes a share by 10 to 60% of itself, and typically moves a centre by 0.1 eV, or by 0.3 for an early metal's d and 0.7 for a metal's p."}, "notes": ["Our DFT code projects the states on free atoms' orbitals, made orthogonal by Löwdin's method, and our own script averages over energy, so counts and shares are approximate.", "A shell's centre is the mean energy of the middle 80% of its filled states, over all its element's atoms, and its marks are the means around their 10% and 90% points. Its count includes its share of the bonds, so a formally empty shell has one too.", "In our tests against measurement (in arXiv:1505.05245 and arXiv:2007.11150), r²SCAN put the d states of Zn and Cd 1.6 to 3.2 eV too high.", "Energies are from the Fermi level, and states are counted down to −12 eV, or −17 for Nb 4d and Zn 3d. A shell may have gaps between its marks, so its centre is a mean and needn't be a level. Weight in a distant band can pull a mark far out, and the centre too.", "Densities of states are of both spins, and are converged to about 5%, except beside narrow peaks and in dips. Those at the Fermi level are averaged over about 0.1 eV, so beside a steep edge they take in its tail.", "The rest of the states lies in shells that aren't named, such as most elements' outer s, or in no orbital, as between the atoms. Most metals' empty p shells aren't projected on, so their neighbours' counts and shares take in part of that weight.", "These states are calculated without spin–orbit coupling, which would split Au 5d."], "caution": "The crystal's structure or ground state is in some doubt; see the notes after the results.", "values": {"filled_shells": {"Nb 4d": {"electrons_per_atom": 4.5, "centre_eV": -1.89, "lower_mark_eV": -5.4, "upper_mark_eV": -0.4}, "Au 5d": {"electrons_per_atom": 9.5, "centre_eV": -5.16, "lower_mark_eV": -6.3, "upper_mark_eV": -3.5}, "Zn 3d": {"electrons_per_atom": 9.9, "centre_eV": -7.47, "lower_mark_eV": -7.6, "upper_mark_eV": -6.8}}, "states_at_the_fermi_level_per_eV_per_atom": 0.82, "mean_states_per_eV_per_atom_in_ranges_from_the_fermi_level": {"−1.5 to 0 eV": 0.93, "−0.3 to 0 eV": 0.81, "0 to 0.3 eV": 0.69, "0 to 1.5 eV": 0.47}, "shares_at_the_fermi_level_percent": {"Nb 4d": 76, "Au 5d": 6, "Zn 3d": 1, "the rest": 17}, "states_at_the_fermi_level_per_eV_per_atom_of_its_element": {"Nb 4d": 1.24, "Au 5d": 0.19, "Zn 3d": 0.032}}, "structure": {"cell": {"a": 5.469, "b": 4.424, "c": 5.707, "beta": 104.5}, "sites": [["Nb", "2e", 0.1341, 0.25, 0.2228], ["Nb", "2e", 0.6286, 0.25, 0.9218], ["Au", "2e", 0.6714, 0.25, 0.4295], ["Zn", "2e", 0.1276, 0.25, 0.7455]], "relaxed_in": "r²SCAN", "starting_structure": "a calculated one from the Alexandria database"}, "ground_state": {"method": "r²SCAN", "program": "our DFT code", "energy_above_hull_meV_per_atom": 108, "magnetic_order": "antiferromagnetic", "kind_of_order_is_decided_in_this_method": false}, "notes_on_the_results": {"notes": ["Within 1.5 eV of the Fermi level the density of states, per eV and atom and averaged over about 0.1 eV, is highest (1.14) at −1.35 eV. It stays above half of that from −2.33 to +0.28 eV, which reaches beyond those 1.5 eV. Within 1.5 eV of the Fermi level it is lowest (0.36) at +1.35 eV.", "The remaining notes are on the crystal's structure and ground state.", "The magnetic order is undecided, since the lowest states are too close to rank with confidence. DFT often gives a metal weak moments that the real one lacks, so this one's may not be real."]}, "run_times": {"this_property": ["Our DFT code, r²SCAN single point with density of states (16 atoms, 160 k-points, 1,200-point k-mesh for the density of states, spin-polarised): 4.3 min on 16 vCPUs (Intel Xeon)."]}}